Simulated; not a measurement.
{"formula": "ErCuIn", "space_group": "P-62m", "property": "surface energy and work function", "of": {"face": "(0 0 0 1)", "terminations": ["Cu2In3, with Er3Cu at 1.91 Å beneath it as cut", "Er3Cu, with Cu2In3 at 1.91 Å beneath it as cut"]}, "method": {"name": "r²SCAN on a slab", "program": "our DFT code", "known_error": "In our r²SCAN tests, work functions were 0.2 eV too low on average and up to 0.7 (37 faces of 16 crystals), and five elements' mean surface energies within 21% of measurement; compounds' are untested."}, "notes": ["The surface stress is rough: in our test on one face of a metal, it went from 0.8 to 1.9 N/m with the mesh and the thickness.", "The cut breaks 18.9 Er–In (3.13 to 3.28 Å), 12.6 Er–Cu (2.95 Å) and 6.3 Cu–In (2.70 Å) bonds per nm², for the two new faces together.", "The slab's two sides differ, so its energy and stress are their means, and any pair of numbers is in the order of the terminations.", "The slab is bare and stoichiometric. A learned potential (PET-OMat) chose its cut and starting positions, from which r²SCAN relaxed it, with its middle held. A reconstruction may have been missed, and no other thickness was tried.", "The remaining notes are on the crystal's structure and ground state.", "Er is calculated as trivalent, with its 4f electrons held in the core, so their moment and levels are left out. Its PAW file is pslibrary's, regenerated with an added f projector that was set by agreement with VASP."], "values": {"mean_surface_energy_J_per_m2": 1.39, "work_function_eV": [4.35, 3.26], "mean_tensile_surface_stress_averaged_over_directions_N_per_m": 1.3, "outer_atoms_move_out_from_slab_middle_A": [{"Cu": -0.13, "In": 0.04}, {"Er": -0.08, "Cu": -0.03}]}, "structure": {"cell": {"a": 7.424, "c": 3.825}, "sites": [["Er", "3f", 0.4094, 0, 0], ["Cu", "1a", 0, 0, 0], ["Cu", "2d", "1/3", "2/3", 0.5], ["In", "3g", 0.7431, 0, 0.5]], "relaxed_in": "r²SCAN", "starting_structure": "a calculated one from the Materials Project", "slab": {"atoms": 27, "thickness_A": 11.5, "surface_cell": {"a": 7.42, "b": 7.42, "gamma": 120.0}}}, "ground_state": {"method": "r²SCAN", "program": "our DFT code", "energy_above_hull_meV_per_atom": 0, "magnetic_order_without_4f_moments": "none"}, "run_times": {"this_property": ["The learned potential PET-OMat, first guess at the structure, which DFT may not use (9 atoms): 7 s on 4 vCPUs (AMD EPYC).", "The learned potential PET-OMat, screening and relaxations of candidate slabs, 3 runs (at most 112 atoms): from 26 s (1 face) to 3.5 min (10 faces) on 16 vCPUs, summing to 4.5 min.", "Our DFT code, r²SCAN relaxation in a fixed cell, 4 runs (cell with vacuum): from 18 s (27 atoms, 25 k-points, 4 steps) to 2.5 min (36 atoms, 25 k-points, 5 steps) on 16 vCPUs, summing to 5.4 min.", "Our DFT code, r²SCAN single point, 5 runs: from 23 s (27 atoms, 64 k-points, cell with vacuum) to 1.9 min (36 atoms, 49 k-points, cell with vacuum) on 16 vCPUs, summing to 6.2 min.", "Our DFT code, r²SCAN single point, 3 runs (9 atoms): from 68 s (1,088 k-points) to 4.4 min (1,320 k-points) on 4 vCPUs (Intel Xeon), summing to 9.7 min.", "Together these used 4.9 vCPU-hours.", "These runs were for 4 cuts of its faces together."]}}